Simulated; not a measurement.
{"formula": "Sc5In2", "space_group": "R-3m", "property": "plasma frequency and Fermi velocity", "method": {"name": "r²SCAN", "program": "The DFT code and BoltzTraP2 26.3.1", "known_error": "In our tests on 28 metals, its plasma frequencies missed the measured ones by 13% in the median and were mostly too high, most of all in the magnets Fe and FeSn, at 1.7 and 2.6 times the measured."}, "notes": ["BoltzTraP2 interpolated the bands from 396 irreducible k-points. The sums over the Fermi surface are at 300 K, without spin–orbit coupling. The plasma frequency is Drude's, unscreened. All electrons are taken to have one mean free path λ, which isn't calculated. Correlations that make electrons heavier are left out.", "These are the figures of the magnetic order that is given, and can change much with that order."], "caution": "The crystal's structure or ground state is in some doubt; see the notes after the results.", "values": {"plasma_frequency_eV": 1.94, "rms_fermi_velocity_1e5_m_per_s": 2.11, "resistivity_times_mean_free_path_1e-16_ohm_m2": 29.7, "lowest_plasma_frequency_eV": 1.54, "highest_plasma_frequency_eV": 2.12, "resistivity_times_mean_free_path_along_best_axis_1e-16_ohm_m2": 25.3, "resistivity_times_mean_free_path_along_worst_axis_1e-16_ohm_m2": 45.5, "spin_polarisation_of_current_percent": -15}, "structure": {"cell": {"a": 5.019, "c": 22.367}, "sites": [["Sc", "3a", 0, 0, 0], ["Sc", "6c", 0, 0, 0.1505], ["Sc", "6c", 0, 0, 0.4275], ["In", "6c", 0, 0, 0.2817]], "relaxed_in": "r²SCAN", "starting_structure": "a calculated one from the Alexandria database"}, "ground_state": {"method": "r²SCAN", "program": "dft", "energy_above_hull_meV_per_atom": 79, "magnetic_order": "ferromagnetic", "kind_of_order_is_decided_in_this_method": false}, "notes_on_the_results": {"notes": ["The plasma frequency is 2.12 eV in the ab plane and 1.54 along c, with a root mean square of 1.94.", "The resistivity times λ is 25.3 × 10⁻¹⁶ Ω m² in the ab plane and 45.5 along c, with a harmonic mean of 29.7.", "The mean plasma frequency is 1.27 eV for the majority spin and 1.47 eV for the minority spin, which add in squares. In these sums the two spins have 0.33 and 0.43 states per eV and atom, with root-mean-square velocities of 2.09 and 2.12 × 10⁵ m/s. With one relaxation time, the current's spin polarisation is 15%, in favour of the minority spin.", "The remaining notes are on the crystal's structure and ground state.", "The magnetic order is undecided, since the lowest states are too close to rank with confidence. DFT often gives a metal weak moments that the real one lacks, so this one's may not be real."]}, "run_times": {"this_property": ["r²SCAN single point with band energies, 5 runs (7 atoms, 675 k-points, spin-polarised): from 16 s (bands at 58 k-points) to 28 s (bands at 320 k-points) on 16 vCPUs (AMD EPYC), summing to 1.9 min.", "BoltzTraP2, band interpolation and Boltzmann transport, 3 runs (7 atoms, 10 bands): from 5 s (396 irreducible k-points) to 8 s (132 irreducible k-points) on 4 vCPUs (AMD EPYC), summing to 20 s.", "Together these used 32 vCPU-minutes."]}}